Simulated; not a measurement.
{"formula": "La3SbS6", "space_group": "Cmc2_1", "property": "point defect", "of": {"defect": "Sb vacancy"}, "method": {"name": "HSE06 supercell at one k-point, with the atoms held where r²SCAN+rVV10 left them after a search in PBEsol, and corrected for its size", "program": "VASP 6.6.1, with our DFT code for the band gap and the permittivities, and pydefect 0.10.1 for the correction"}, "notes": ["Charges from +3 to −3 were calculated, in a supercell of 60 atoms whose images lie 11.3 Å apart. There, at one mean-value k-point, away from Γ, VASP relaxed 33 defect structures with PBEsol, and then, with r²SCAN+rVV10, the best at each charge that the defect held. A relaxation stops, often at its first step in the second functional, once it is predicted to gain under 4 meV more in the first or 8 meV in the second, and that gain is counted. One that runs out of steps may have up to 50 meV left. The size correction (after Kumagai and Oba) uses a static permittivity of 14 to 35 by axis.", "Only the nearest neighbours are listed, so longer bonds may be left out.", "The remaining notes are on the crystal's structure and ground state.", "The gap in r²SCAN+rVV10 is typically 20 to 30% too narrow, by our tests."], "caution": "Some of these results are doubtful; see the notes after them.", "structure": {"cell": {"a": 11.065, "b": 13.846, "c": 7.078}, "sites": [["La", "4a", 0, 0.0998, 0], ["La", "8b", 0.186, 0.3979, 0.0814], ["Sb", "4a", 0, 0.326, 0.6091], ["S", "4a", 0, 0.2699, 0.2306], ["S", "4a", 0, 0.4849, 0.8358], ["S", "8b", 0.162, 0.2412, 0.7846], ["S", "8b", 0.1638, 0.024, 0.2892]], "relaxed_in": "r²SCAN+rVV10", "starting_structure": "a calculated one from the Alexandria database"}, "values": {"host_band_gap_eV": 1.99, "stable_charges": null, "transition_levels": [{"charges": "+3/+1", "above_valence_band_eV": null, "below_conduction_band_eV": null}, {"charges": "+1/-1", "above_valence_band_eV": null, "below_conduction_band_eV": null}, {"charges": "-1/-3", "above_valence_band_eV": null, "below_conduction_band_eV": null}]}, "ground_state": {"method": "r²SCAN+rVV10", "program": "our DFT code", "energy_above_hull_meV_per_atom": 49, "magnetic_order": "none"}, "notes_on_the_results": {"notes": ["VASP then ran HSE06 on five of the defect's structures and on the perfect cell, with the atoms held. Those are the states that were stable in r²SCAN or might become so, and the hybrid hasn't tested any other charge. The valence-band top is the perfect cell's highest level, moved by r²SCAN's step from its k-point to the true top, and the gap of 2.0 eV is HSE06's by our DFT code. These values leave out spin–orbit coupling, which narrows the ground state's gap by 0.02 eV.", "The study in r²SCAN has these doubts. At a charge of +3, but for the move of the valence-band top to HSE06's, holes are bound hardly more deeply than in the perfect crystal, if at all, and may lie on the host. So that charge isn't counted. Whether a charge more positive than −2 is stable isn't known, since that turns on an energy that this method can't give. The hybrid ran only on its structures, so a level beside a charge of +3 isn't settled here either.", "As the Fermi level rises through the gap, the defect's charge seems to go from +3 to +1, then −1, then −3. (+3/+1) isn't settled: at a charge of +2, its electron might trap itself in so polar a crystal, and no distortion that would trap it was calculated. Whatever that state's energy, the charges +3 and +1 cross 0.22 eV above the valence-band top and 1.77 eV below the conduction-band bottom. The charge of +1 may not be stable at all, since the state at a charge of +2 may lie lower. (+1/−1) isn't settled: at a charge of 0, its hole might trap itself in so polar a crystal, and no distortion that would trap it was calculated. Whatever that state's energy, the charges +1 and −1 cross 0.43 eV above the valence-band top and 1.56 eV below the conduction-band bottom, so the acceptor level is at least that deep. The charge of +1 may not be stable at all, since the state at a charge of 0 may lie lower. (−1/−3) isn't settled: at a charge of −2, the search for a trapped hole found only one that has at most a quarter of its orbital on any one atom, and whose depth this method can't give. Such a carrier can still be a small polaron that one atom shares with its neighbours. By r²SCAN or r²SCAN+rVV10, with the self-interaction taken out, most that we examined had over two thirds of their orbital on seven atoms. Whatever that state's energy, the charges −1 and −3 cross 1.08 eV above the valence-band top and 0.90 eV below the conduction-band bottom. The charge of −1 may not be stable at all, since the state at a charge of −2 may lie lower.", "Counting from the valence-band top, the study from r²SCAN+rVV10's energies, in the same gap, has (+3/+1) unsettled at 0.10 eV; (+1/−1) unsettled at 0.34 eV; (−1/−3) unsettled at 0.85 eV. Not all of that study's levels are settled.", "At a charge of −3, its 4 nearest S (at first 2.48 to 2.79 Å away) move by up to 0.5 Å outwards. At a charge of −1, one S atom nearby moves 2.2 Å, and then has 1 S at 2.08 Å. At a charge of +1, one S atom nearby moves 2.9 Å, into the empty site, and then has 2 S at 2.08 Å. At a charge of +3, one S atom nearby moves 2.9 Å, into the empty site, and then has 2 S at 2.07 Å.", "At a charge of −1 at least one starting structure didn't settle, or rearranged the whole cell, and is left out. At a charge of −1 or above, the vacancy's holes can bond the anions around it in many ways. So further starting structures brought those anions together, or moved one towards the empty site. The most promising new structures, if any, were also relaxed in r²SCAN+rVV10, and count where it finds them clearly lower. A still lower one isn't ruled out. Much of the conduction-band bottom lies on La, whose 4f levels r²SCAN+rVV10 misplaces, so the defect's levels are less sure than usual.", "These further numbers aren't settled. By HSE06's own states, at +3, +1, 0, −1 and −3, (0/−1) lies 0.74 eV inside the valence band."], "on_the_method": {"known_error": "This sort of defect wasn't checked systematically, but donors' levels deeper than 0.1 eV were 0.3 eV from measured ones on average, and anion vacancies' 0.5 eV."}}, "run_times": {"this_property": ["Our DFT code, r²SCAN single point (20 atoms, 16 k-points): 22 s on 4 vCPUs (AMD EPYC).", "Our DFT code, r²SCAN single point (20 atoms, 90 k-points): 33 s on 16 vCPUs (Intel Xeon).", "Our DFT code, r²SCAN single point with band energies, 2 runs (20 atoms, 16 k-points): 20 s (bands at 40 k-points) and 33 s (bands at 48 k-points) on 16 vCPUs (AMD EPYC).", "Our DFT code, HSE06 single point with band energies (20 atoms, 16 k-points, bands at 4 k-points): 3.6 min on 16 vCPUs (AMD EPYC).", "Our DFT code, r²SCAN single point with band energies (20 atoms, 36 k-points, bands at 4 k-points): 49 s on 4 vCPUs (Intel Xeon).", "Our DFT code, r²SCAN DFPT Γ-point phonons, permittivity and Born charges with their ground state (20 atoms, 32 k-points, further k-points of its own for the field's response): 68 s on 16 vCPUs (AMD EPYC).", "pydefect, finite-size charge corrections, 51 runs: 2 to 6 s each on 4 vCPUs (AMD EPYC), summing to 2.3 min.", "Its runs, timed or not, include those on the perfect crystal, and the semilocal search for the defect's structures."]}}